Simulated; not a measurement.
{"formula": "ZnS2O6·6H2O", "space_group": "P-1", "property": "band gap", "method": {"name": "HSE06, without phonons or spin–orbit coupling, but for the values that name the coupling", "program": "dft", "known_error": "In our tests on crystals of molecules or rare-gas atoms, HSE06's gap was 2 to 4.6 eV narrower than our G₀W₀'s and 3.8 narrower than one measured band gap, though 0.3 above one edge of absorption."}, "notes": ["HSE06's band edges were sought on its k-mesh, at points where the ground state's bands lie at or near their edges, and where its own levels pointed to a narrower gap. So a place that symmetry doesn't fix is usually taken from those bands, and is only rough.", "Coordinates of k are in the reciprocal axes of the conventional cell."], "values": {"band_gap_eV": 7.19, "gap_type": "indirect", "valence_top_at": "zone-boundary point k = (0, 0.5, −0.5)", "conduction_bottom_at": "near k = (0.02, 0.12, −0.25)", "least_direct_gap_eV": 7.32, "least_direct_gap_at": "near k = (0.02, 0.12, −0.25)", "band_gap_with_spin_orbit_eV": 7.19}, "structure": {"cell": {"a": 6.299, "b": 6.761, "c": 6.663, "alpha": 101.69, "beta": 94.69, "gamma": 95.03}, "sites": [["Zn", "1a", 0, 0, 0], ["H", "2i", 0.075, 0.4121, 0.1732], ["H", "2i", 0.1919, 0.8467, 0.301], ["H", "2i", 0.1709, 0.6652, 0.8417], ["H", "2i", 0.193, 0.0797, 0.3963], ["H", "2i", 0.2977, 0.1402, 0.8044], ["H", "2i", 0.4017, 0.156, 0.0277], ["S", "2i", 0.5057, 0.5461, 0.3547], ["O", "2i", 0.0354, 0.6956, 0.8953], ["O", "2i", 0.123, 0.9679, 0.2899], ["O", "2i", 0.2919, 0.6023, 0.3065], ["O", "2i", 0.3031, 0.0695, 0.9183], ["O", "2i", 0.3248, 0.285, 0.6048], ["O", "2i", 0.4421, 0.6333, 0.7871]], "relaxed_in": "r²SCAN+rVV10", "starting_structure": "a calculated one from the Materials Project"}, "ground_state": {"method": "r²SCAN+rVV10", "program": "dft", "energy_above_hull_meV_per_atom": 34, "band_gap_eV": 5.84, "magnetic_order": "none"}, "notes_on_the_results": {"notes": ["Spin–orbit coupling doesn't change the gap in r²SCAN on this structure, and so is taken not to change HSE06's."]}, "run_times": {"this_property": ["HSE06 single point with band energies (27 atoms, 3×3×3 k-mesh, bands at 10 k-points): 22 s on 16 vCPUs (AMD EPYC).", "r²SCAN single point (27 atoms, 36 k-points): 12 s on 4 vCPUs (AMD EPYC).", "r²SCAN single point (27 atoms, 144 k-points): 12 s on 16 vCPUs (AMD EPYC).", "r²SCAN single point with band energies, 3 runs (27 atoms, 36 k-points): from 6 s (bands at 45 k-points) to 12 s (bands at 151 k-points) on 16 vCPUs (AMD EPYC), summing to 28 s.", "r²SCAN+SOC single point with band energies (27 atoms, 36 k-points, with a search for the band edges over many further k-points): 15 s on 16 vCPUs (AMD EPYC).", "Together these used 21 vCPU-minutes.", "Of these, the runs added for a study of the band edges with spin–orbit coupling (methods run: r²SCAN, r²SCAN+SOC) used 15 vCPU-minutes.", "A calculation may also rest on runs that weren't added for it."]}}